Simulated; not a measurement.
{"formula": "Sr3PdAs2", "space_group": "Pnma", "property": "refractive index and optical absorption", "method": {"name": "r²SCAN+rVV10 by independent particles, moved to HSE06's gap, without excitons, local fields, phonons or spin–orbit coupling", "program": "dft", "known_error": "In our tests on 54 crystals with direct gaps over 1.2 eV, it missed the refractive index measured below the gap by 3% on average, while Abbe numbers were about a quarter too high, and absorption near the edge was often only half the measured."}, "notes": ["The onsets share the error of HSE06's gap. In our tests on nine compounds of Pd, Pt or Ir without moments, none an oxide, fluoride or chloride, HSE06 missed the measured gap by 0.3 eV on average, either way.", "Coordinates of k are in the reciprocal axes of the conventional cell."], "caution": "Some of these results are doubtful; see the notes after them.", "values": {"refractive_index_at_long_wavelengths": 3.31, "electronic_permittivity": 10.9, "refractive_index_at_589_nm": 3.59, "refractive_index_at_589_nm_by_polarisation": {"along a": 3.54, "along b": 3.48, "along c": 3.77}, "birefringence_at_long_wavelengths": 0.321, "birefringence_at_589_nm": 0.291, "abbe_number": null, "onset_of_direct_absorption_at_1_per_μm_eV": 0.6, "onset_above_band_gap_eV": 0.03, "onset_of_direct_absorption_at_10_per_μm_eV": 1.85, "direct_absorption_at_589_nm_per_μm": 18, "efficiency_of_an_ideal_solar_cell_0.5_μm_thick_by_direct_absorption_percent": 16.9}, "structure": {"cell": {"a": 12.199, "b": 4.504, "c": 12.03}, "sites": [["Sr", "4c", 0.0544, 0.25, 0.1243], ["Sr", "4c", 0.2172, 0.25, 0.8047], ["Sr", "4c", 0.3813, 0.25, 0.0528], ["Pd", "4c", 0.1267, 0.25, 0.3674], ["As", "4c", 0.3059, 0.25, 0.4922], ["As", "4c", 0.4822, 0.25, 0.8109]], "relaxed_in": "r²SCAN+rVV10", "starting_structure": "a calculated one from the Alexandria database"}, "ground_state": {"method": "r²SCAN+rVV10", "program": "dft", "energy_above_hull_meV_per_atom": 7, "magnetic_order": "none"}, "notes_on_the_results": {"notes": ["Every transition is moved up by 0.28 eV, which makes the least direct gap 0.59 eV, as in HSE06. That is also its band gap, to within 0.02 eV.", "The transition across r²SCAN+rVV10's least direct gap, at a point near k = (0, 0, 0.13), is weak: its Kane energy 2|p|²/m is 0.46 eV, as a mean over polarisations (0.00 along a, 1.4 along b and 0.00 along c). The first transition at that point whose mean Kane energy is 1 eV or more lies 1.45 eV higher.", "Some polarisation reaches 1 per μm at 0.59 eV, and at 1.03 eV all of them do, a spread of 0.44 eV. By axis, it is first reached at 0.96 eV along a, 0.59 eV along b and 1.03 eV along c.", "Up to 8 eV, the mean ε₂, smoothed by 0.1 eV, has a peak of 12 at 2.7 eV.", "Light of 589 nm lies above the direct gap, so the index there is the real part of a complex one, which we haven't tested and which can change fast with the wavelength. The mean index rises by 0.2726 from 656 to 486 nm, for an Abbe number of 9.5, which doesn't count, since the crystal absorbs at or near those wavelengths.", "Sunlight (AM1.5G) offers 63.7 mA/cm² above the band gap of 0.57 eV, of which a film 500 nm thick on a mirror, with no reflection at its front, absorbs 60.2. With only the radiative loss of a perfect absorber with that gap, a film's efficiency would be 16.9%.", "The remaining notes are on the crystal's structure and ground state.", "In r²SCAN+rVV10, a gap as narrow as this crystal's is often half the real one, or less."]}, "run_times": {"this_property": ["HSE06 single point with band energies, 2 runs (24 atoms, 20 k-points): 35 s (bands at 9 k-points) and 40 s (bands at 5 k-points) on 32 vCPUs (AMD EPYC).", "r²SCAN+rVV10 single point with independent-particle optics (24 atoms, 48 k-points, 354 bands, k·p interpolation between the k-points): 93 s on 16 vCPUs (AMD EPYC).", "r²SCAN+rVV10 single point with independent-particle optics (24 atoms, 48 k-points, 1 k-point for the optics, 111 empty bands): 47 s on 16 vCPUs (AMD EPYC).", "Together these used 77 vCPU-minutes."]}}